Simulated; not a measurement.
{"formula": "ScF3", "space_group": "Pm-3m", "property": "point defect", "of": {"defect": "interstitial Li"}, "method": {"name": "r²SCAN supercell at one k-point, searched from several starting structures in PBEsol, corrected for its size, and set against HSE06's band edges", "program": "VASP 6.6.1, with our DFT code for the band edges and the permittivity, and pydefect 0.10.1 for the correction"}, "notes": ["Charges from +1 to −1 were calculated, in a supercell of 48 atoms whose images lie 9.9 Å apart. There, at one mean-value k-point, away from Γ, VASP relaxed five defect structures with PBEsol, and then, with r²SCAN, the best at each charge that the defect held. A relaxation stops, often at its first step in the second functional, once it is predicted to gain under 4 meV more in the first or 8 meV in the second, and that gain is counted. One that runs out of steps may have up to 50 meV left. The size correction (after Kumagai and Oba) uses a static permittivity of 7.4.", "The remaining notes are on the crystal's structure and ground state.", "The gap of a halide in r²SCAN is typically 25 to 35% too narrow, by our tests."], "caution": "Some of these results are doubtful; see the notes after them.", "values": {"host_band_gap_eV": 8.8, "stable_charges": [1, 0], "further_charges_may_be_stable": true, "transition_levels": [{"charges": "+1/0", "above_valence_band_eV": 6.8, "below_conduction_band_eV": 2.0, "kind": "electron localised at the defect"}], "formation_energy_with_fermi_level_at_valence_band_top_eV": {"+1": -6.66, "0": 0.14}, "formation_energy_with_fermi_level_in_mid_gap_eV": -2.26, "growth_for_these_energies": {"favours_the_defect": "most", "chemical_potentials_from_elements_at_0_K_eV": {"Li": -0.72}, "in_equilibrium_with": ["elemental Sc", "solid LiScF₄ from the Materials Project"]}, "unpaired_electrons": {"+1": 0, "0": 1}, "capture_of_a_carrier": {"charge_before": 0, "captures": "hole", "zero_phonon_line_eV": 6.8, "relaxation_energy_eV": 1.54, "mean_phonon_energy_meV": 70, "huang_rhys_factor": null, "classical_barrier_to_nonradiative_capture_eV": 4.5, "emission_peak_if_radiative_eV": 5.26, "emission_width_at_300_K_eV": 0.83}}, "structure": {"cell": {"a": 4.03}, "sites": [["Sc", "1a", 0, 0, 0], ["F", "3d", 0.5, 0, 0]], "relaxed_in": "r²SCAN", "starting_structure": "a calculated one from the Materials Project"}, "ground_state": {"method": "r²SCAN", "program": "our DFT code", "energy_above_hull_meV_per_atom": 0, "magnetic_order": "none"}, "notes_on_the_results": {"notes": ["Aligned by the mean electrostatic potential, HSE06's valence-band top lies 1.04 eV below r²SCAN's, and its conduction-band bottom 0.73 eV above r²SCAN's, whose gap is 7.03 eV with the supercell's settings. Unless it is said below, a deep level stays put while those edges move, so its depth changes by that edge's shift.", "At the level (+1/0) the electron is localised on a single Sc (one with 6 F neighbours). Its energy is taken from the orbital that it fills, in the distorted cell with that orbital empty, since r²SCAN would spread it out, and moves with the conduction-band bottom from r²SCAN to HSE06. It isn't known whether the defect can turn negative, since no starting structure put a second electron into the first one's distortion.", "At a charge of +1, it has 3 F at 1.97 to 2.12 Å. At a charge of 0 the defect has the localised electron. 94% of its orbital is on one Sc. The Sc's 6 bonds to F, of 1.98 to 2.08 Å, lengthen by between 0.10 and 0.22 Å.", "From its element at 0 K, whatever else that would form, it costs 0.72 eV less.", "At a charge of 0 the defect can capture a hole from the valence-band top, which frees 6.80 eV. The atoms then move, by 7.6 amu^½ Å in mass-weighted distance, and give 1.54 eV to phonons, so the emission peaks at 5.26 eV. Of that relaxation, 0.59 eV is the correction for the cell's size, mostly for the ions' polarisation beyond it. The motion and its forces are only those within the cell. By the forces that set off that motion, the phonons' mean energy is 70 meV, and so the Huang–Rhys factor is 22. That makes the band 0.77 eV wide at half its height in the cold, and 0.83 eV at 300 K. The two states' parabolas cross 4.5 eV up, which is the classical barrier to capture without light. Any error in HSE06's gap passes into these energies. Stiff modes rule the phonons' mean energy, and far softer ones the atoms' motion, so that Huang–Rhys factor can't be trusted. The hole is taken from its band's edge, though by this method it first traps itself in this crystal, by 1.77 eV, which would lower the zero-phonon line by as much. In our tests in GaN, this method's emission peaks were 0.15 to 0.9 eV too low.", "By this method an electron also traps itself in the perfect crystal, by 0.89 eV, so no more than the rest of its depth binds it to the defect.", "F₂ is taken as no richer than at 1000 K and 1 bar, and all else is at 0 K. With the Fermi level less than 6.66 eV above the valence-band top its energy is below zero, so it would form until it had pushed the Fermi level back.", "Only the nearest neighbours are listed, so longer bonds may be left out. HSE06 often makes so wide a gap too narrow, by a few tenths of an eV or, in the widest, by over 2 eV, so levels may lie further from one edge or both than is given, and one just inside the true gap may be missed. The edges' error also passes into the formation energies of charged states, and of those with a shallow or localised carrier.", "The remaining notes are on the crystal's structure and ground state.", "The crystal's relaxation began in space group R32 with 4 atoms in the primitive cell, and ended within 0.03 Å of the higher symmetry of space group Pm-3m."], "on_the_method": {"known_error": "This sort of defect wasn't checked systematically, but donors' levels deeper than 0.1 eV were 0.4 eV from measured ones on average, and anion vacancies' 0.6 eV; formation energies were 0.5 eV off for Schottky and Frenkel pairs, nearly all in halides, and a like calculation of neutral oxygen vacancies was 0.8 eV off."}}, "run_times": {"this_property": ["Our DFT code, r²SCAN single point (4 atoms, 128 k-points): 5 s on 4 vCPUs (AMD EPYC).", "Our DFT code, HSE06 single point with band energies (4 atoms, 5×5×5 k-mesh, bands at 1 k-point): 17 s on 16 vCPUs (AMD EPYC).", "Our DFT code, r²SCAN single point with band energies (4 atoms, 7×7×7 k-mesh, bands at 4 k-points): 3 s on 4 vCPUs (AMD EPYC).", "Our DFT code, r²SCAN DFPT Γ-point phonons, permittivity and Born charges with their ground state (4 atoms, 128 k-points, further k-points of its own for the field's response): 9 s on 4 vCPUs (AMD EPYC).", "pydefect, finite-size charge corrections, 12 runs: 2 to 4 s each on 4 vCPUs (AMD EPYC), summing to 33 s.", "Its runs, timed or not, include those on the perfect crystal, and any on an element, but not those behind its hull of competing phases."]}}